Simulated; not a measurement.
{"step": "HMe-amd* → Me-amd* + H*", "abbreviations": {"HMe-amd": "N,N'-dimethylacetamidine, C4H10N2", "Me-amd": "N,N'-dimethylacetamidinate, C4H9N2"}, "face": "θ-CuAl₂(101)", "about": "Part of a network of reactions for the thermal atomic layer deposition of CuAl2 on itself. The slab was cut from the crystal at rev-vdW-DF2's lattice (a = 6.044, c = 4.870 Å), and is 6.3 Å thick, with its lowest 42% of atoms held and Al and Cu outermost. In rev-vdW-DF2 its surface energy is 20% above that of the lowest face that was tried, (001), at chemical potentials midway between those of the film's equilibria with its two neighbouring solids. In rev-vdW-DF2's tests of this slab with Cl, CO and an adatom, a finer k-mesh than the energies' moved an energy of adsorption by up to 0.03 eV (2.5%), a wider cell (where the site was the same) by 0.01 eV (1.1%), and more held layers by 0.11 eV (10.4%), where the percentages are of those energies' mean size. By rev-vdW-DF2's static energies this ending would take up more Al even at the film's Al-poor limit, so a lone fragment here binds to a face that would probably be partly covered. The film is taken to be this form of the crystal, though it may grow in another, or be amorphous.", "method": "Plane-wave PAW DFT in our DFT code. rev-vdW-DF2 made the structures and vibrations, from starts that learned potentials proposed, and r²SCAN+rVV10, optB88-vdW and RPBE are single points on those structures. optB88-vdW is close kin to rev-vdW-DF2, so their agreement shows little, and RPBE has no dispersion, so it binds large fragments too weakly. A star marks what is adsorbed. Each fragment is alone in its cell on a clean face, where a film that grows is crowded and rough. Energies are electronic, with no zero-point energy unless they say so. The slab is Al48Cu24, with its lowest 30 atoms held, in a cell of 1.41 nm² by 25 Å, with a dipole correction. Its k-mesh is 2×2 shifted for structures and 3×3 shifted for energies, which are extrapolated from a Gaussian smearing of 0.2 eV. Each energy had a search for lower electronic states. rev-vdW-DF2's also tested for a magnet, and the other methods have spin only where it found one. Wavenumbers are with the slab held still, so by the reduced mass the stretch of a bond to one of its atoms is too low, by up to about half where that atom is much the lighter. Reactants and products are each at their lowest found, and apart, from runs that aren't among those timed here. Free molecules and solids were relaxed in rev-vdW-DF2 too, in cells and meshes of their own, and each method has one cutoff for them and the slab. Atoms count as bonded within 1.22 times the sum of their covalent radii plus 0.1 Å, and hollows of different stacking aren't told apart.", "search": "The learned potential PET-MAD began 18 scans and 40 guesses with the bonds half made, and refined the lowest, which it also tried at 24 other places. Another learned potential climbed from 32 copies of the lowest tops. DFT tried 4 of the lowest paths, and a lower one may exist. Moves between sites and conformers are taken to be faster than the step. One calculator jumped between all these structures, which is the likely cause of any warning on its trajectory's energy.", "known_errors": ["Against 15 barriers of small molecules on Ru, Rh, Ir and NiAl, derived from measurements (three are those of functionals that match molecular beams, one of them RPBE), the mean absolute error was 0.41 eV (46% of the mean size) in rev-vdW-DF2, 0.50 (55%) in r²SCAN+rVV10, 0.35 (39%) in optB88-vdW and 0.16 (18%) in RPBE. On average rev-vdW-DF2 put the 7 from the gas 0.56 eV (77%) too low, the 5 splittings on the surface 0.29 eV (31%) too low and the 3 recombinations 0.28 eV (22%) too high. In rev-vdW-DF2, 29 differences between them of over 0.2 eV (0.87 on average) were 58% off, and 86% had the right sign. So rev-vdW-DF2 missed our pass mark (0.2 eV and 25%, with differences under 50% off and 85% right in sign). RPBE met it. Trends between faces are barely tested. No measured case had a halogen, a precursor or a large ligand, or was on Mo or a silicide.", "A random 162 steps were searched again on PET-MAD alone, about three times as hard and from another seed. In rev-vdW-DF2 its top was over 0.1 eV lower (about 14% of a typical barrier) in 24, and that much higher in 11. Only 10 of the lower ones were converged saddles that lead to the products, and those were at most 0.5 eV lower.", "As a test of the program alone, VASP made r²SCAN+rVV10 single points on the same structures for 1099 steps of smaller fragments without spin. Its barriers differed from our DFT code's by a mean 0.004 eV (0.6% of their mean size), and by at most 0.03."], "outcome": "The top is a saddle that was converged on DFT's forces, with a negative curvature along its mode. DFT relaxations from its two sides gave the structures before and after it. Those could stop at 0.05 eV/Å, so either may be a shelf and no true minimum.", "top_above_the_reactants_eV": {"rev-vdW-DF2": 0.73, "r²SCAN+rVV10": 0.87, "optB88-vdW": 0.76, "RPBE": 1.01, "range": "0.28 eV, 33% of their mean size (0.14 eV without RPBE)"}, "top_above_the_free_molecule_eV": {"rev-vdW-DF2": -0.76, "r²SCAN+rVV10": -0.91, "optB88-vdW": -0.78, "RPBE": 0.51, "range": "1.42 eV, 192% of their mean size (0.15 eV without RPBE)", "signs": "differ, but only by RPBE's"}, "reaction_energy_eV": {"rev-vdW-DF2": -0.45, "r²SCAN+rVV10": -0.42, "optB88-vdW": -0.51, "RPBE": -0.33, "range": "0.18 eV, 42% of their mean size (0.09 eV without RPBE)", "signs": "agree"}, "rates": {"about": "By transition-state theory, at kT/h over the highest in free energy of the top and the two sides, with no tunnelling, diffusion or count of equivalent paths. Where two fragments meet, a constant is per site, and is to be multiplied by both coverages. The adsorbate's atoms vibrate harmonically on a rigid slab, with imaginary modes and those under 50 cm⁻¹ raised to that, which understates the entropy of what is loosely bound.", "°C": [200, 300, 400], "forward": {"rev-vdW-DF2_zero_point_change_to_the_top_eV": -0.21, "rev-vdW-DF2_prefactor_over_the_top_at_300_°C_per_s": "7.4e+11", "log10_rate_constant_per_s": {"rev-vdW-DF2": [6.3, 7.3, 8.0], "r²SCAN+rVV10": [4.8, 6.1, 7.0], "optB88-vdW": [6.0, 7.0, 7.8], "RPBE": [3.3, 4.8, 5.9], "range": [3.0, 2.5, 2.1], "range_without_RPBE": [1.5, 1.2, 1.0]}}, "backward": {"rev-vdW-DF2_zero_point_change_to_the_top_eV": -0.08, "rev-vdW-DF2_prefactor_over_the_top_at_300_°C_per_s": "6.6e+12", "log10_rate_constant_per_s": {"rev-vdW-DF2": [0.9, 3.1, 4.6], "r²SCAN+rVV10": [-0.2, 2.1, 3.8], "optB88-vdW": [0.0, 2.3, 3.9], "RPBE": [-0.8, 1.6, 3.4], "range": [1.7, 1.5, 1.2], "range_without_RPBE": [1.1, 1.0, 0.8]}}, "from_the_gas": {"about": "Of an ideal gas that is trapped at every collision, and then either leaves or takes this step, on 15 sites a nm².", "collisions_per_site_and_s_at_10_Pa": [8700.0, 7900.0, 7300.0], "log10_chance_per_collision": {"rev-vdW-DF2": [0.0, 0.0, -0.1], "r²SCAN+rVV10": [0.0, 0.0, 0.0], "optB88-vdW": [0.0, 0.0, 0.0], "RPBE": [-10.1, -9.2, -8.6], "range": [10.1, 9.2, 8.6], "range_without_RPBE": [0.0, 0.0, 0.1]}}}, "in_rev-vdW-DF2": {"apart": {"HMe-amd*": "N to 1 Al", "Me-amd*": "N to 1 Al (×2)", "H*": "H to 1 Al and 1 Cu"}, "along_the_path": {"before": {"eV_against_the_top_on_the_structures_mesh": -0.69, "parting_N11–H12_Å": 1.04, "bonded": "N to 1 Al"}, "top": {"eV_against_the_top_on_the_structures_mesh": 0.0, "parting_N11–H12_Å": 1.41, "bonded": "N to 1 Al (×2); H to 1 Cu"}, "after": {"eV_against_the_top_on_the_structures_mesh": -1.09, "parting_N11–H12_Å": 2.84, "bonded": "N to 1 Al (×2); H to 1 Al and 1 Cu"}}, "at_the_top": {"bonds_to_the_slab_Å": {"N5–Al(s)": [1.96], "N11–Al(s)": [2.12], "H12–Cu(s)": [1.71]}, "own_bonds_Å": {"C1–N5": 1.47, "N5–C6": 1.33, "C6–C7": 1.5, "C6–N11": 1.37, "N11–C13": 1.47}, "bader_charge_e": -0.73, "bader_charges_e": {"C1": 0.3, "N5": -1.36, "C6": 0.97, "C7": 0.02, "N11": -1.23, "C13": 0.3}, "work_function_eV": {"clean": 4.6, "with_it": 3.56}, "d_band_centre_of_the_bonded_atoms_when_clean_eV": -3.3, "largest_move_of_a_slab_atom_Å": 0.38, "wavenumbers_cm-1": "1065i 46 78 92 120 149 195 205 225 236 247 323 359 413 503 544 591 754 808 915 980 1007 1026 1081 1096 1111 1137 1141 1339 1353 1377 1402 1409 1423 1431 1435 1441 1458 1494 2901 2902 2930 2958 2959 2984 3003 3021 3069", "structure_Å": "C1 0.00 0.00 2.48; H2 1.07 0.26 2.59; H3 -0.45 -0.15 3.47; H4 -0.05 -0.96 1.94; N5 -0.71 1.02 1.69; C6 -0.91 2.21 2.26; C7 -0.42 2.48 3.66; H8 -0.33 3.56 3.85; H9 0.56 2.02 3.82; H10 -1.11 2.06 4.41; N11 -1.61 3.16 1.58; H12 -2.76 2.55 1.04; C13 -2.04 4.36 2.30; H14 -2.84 4.84 1.70; H15 -2.45 4.13 3.29; H16 -1.22 5.09 2.38; Al(s) -1.46 0.45 -0.02; Al(s) -1.30 3.52 -0.49; Cu(s) -3.46 1.85 -0.35"}}, "notes": ["No barrier was sought between the gas and its adsorbed state."], "run_times": ["a search for a fragment's poses with the learned potential PET-MAD (88 atoms): 636 s on 16 vCPUs (AMD EPYC).", "a search for a step's saddles with the learned potential PET-MAD (88 atoms): 610 s on 16 vCPUs (AMD EPYC).", "rev-vdW-DF2 search for a saddle and its ends in our DFT code, with the learned potential PET-MAD choosing the steps, 2 runs (88 atoms): 496 to 1,067 s each on 16 vCPUs (AMD EPYC, Intel Xeon).", "rev-vdW-DF2 relaxation of a slab in our DFT code (72 atoms): 53 s on 16 vCPUs (Intel Xeon).", "rev-vdW-DF2 single point on a slab in our DFT code, with a search for lower electronic states, 3 runs (72 to 88 atoms): 18 to 295 s each on 16 vCPUs (AMD EPYC, Intel Xeon).", "r²SCAN+rVV10 single point on a slab in our DFT code, with a search for lower electronic states, 2 runs (72 to 88 atoms): 157 to 322 s each on 16 vCPUs (AMD EPYC, Intel Xeon).", "optB88-vdW single point on a slab in our DFT code, with a search for lower electronic states, 2 runs (72 to 88 atoms): 32 to 148 s each on 16 vCPUs (Intel Xeon).", "RPBE single point on a slab in our DFT code, with a search for lower electronic states, 2 runs (72 to 88 atoms): 27 to 76 s each on 16 vCPUs (AMD EPYC, Intel Xeon).", "searches for saddles and their ends with a learned potential, and not DFT (88 atoms): 32 s on one shared H100.", "rev-vdW-DF2 force constants of an adsorbate by finite differences in our DFT code, 3 runs (88 atoms): 408 to 1,322 s each on 16 vCPUs (AMD EPYC, Intel Xeon)."]}